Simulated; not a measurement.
{"formula": "CoSn2", "space_group": "I4/mcm", "property": "core-level shift in X-ray photoemission", "of": {"line": "Co 2p", "reference": "CoTe₂, in space group 164"}, "method": {"name": "r²SCAN without spin–orbit coupling, with a core electron lifted to the Fermi level on one atom in a supercell of 24 atoms, and the valence electrons relaxed (ΔSCF). Our own script subtracts the reference crystal's result", "program": "VASP 6.6.1", "known_error": "Our only tests on magnets were ten lines of Fe, Co, Ni, NiO, Co₃Sn₂S₂, CuBi₂O₄ and VN (to which r²SCAN gives moments), of which divalent Cu's lay 1.5 eV below the measured one, and the others from 0.7 below to 0.4 above, while in ionic oxides without moments most lines were about 1 eV too high."}, "notes": ["A positive shift is a higher binding energy than the reference's. The initial-state part is from the level's depth in the ground state, and the screening part is positive where the hole is screened less well than in the reference. Satellites, vibrations and surfaces are left out.", "The level's depth is from the crystal's own cell, and the screening part from two runs of the supercell with the same settings, with the hole and without. There the hole's atom is a species of its own, and the others may have softer PAW files.", "The reference was calculated at its structure as relaxed in r²SCAN+rVV10.", "The remaining notes are on the crystal's structure and ground state.", "A real form can lie above another if it is made at high pressure or temperature. DFT can also misrank two forms, as r²SCAN puts rutile above anatase, and hcp Co above bcc.", "r²SCAN puts the magnetic metals Cr, Fe and Co too low in energy beside many of their compounds, so one that has been made can seem unstable, most of all where that element is among its competing phases. r²SCAN puts grey tin, the reference for Sn, about 0.1 eV per atom too far below white tin, the metal (against the real difference in Mehl et al., arXiv:2010.07168). So a metal's formation energy can be about 0.1 eV too high for each Sn atom, as our fit to measured intermetallics also finds, with a wide scatter. That changes its energy above the hull only where elemental Sn is a competing phase.", "r²SCAN can give a metal moments that are too large, or that the real one lacks, and can choose the wrong order."], "caution": "Some of these results are doubtful; see the notes after them.", "structure": {"cell": {"a": 6.32, "c": 5.452}, "sites": [["Co", "4a", 0, 0, 0.25], ["Sn", "8h", 0.1671, 0.6671, 0]], "relaxed_in": "r²SCAN", "starting_structure": "a measured one from the Crystallography Open Database"}, "values": {"binding_energy_from_the_fermi_level_eV": 777.88, "binding_energy_shift_eV": -0.18, "initial_state_part_eV": 0.07, "screening_part_eV": -0.25, "counted_from": "the Fermi level", "reference_counted_from": "the Fermi level"}, "ground_state": {"method": "r²SCAN", "program": "our DFT code", "energy_above_hull_meV_per_atom": 112, "magnetic_order": "antiferromagnetic"}, "notes_on_the_results": {"notes": ["The spins were started in the crystal's antiferromagnetic order. The reference, CoTe₂, is calculated with no moments allowed, so any shift includes what the moments themselves do. The calculated moment on Co, if it is real, would split the line into a multiplet. That is left out, since the level is averaged over both spins, so a spectrum's tallest peak may lie elsewhere. The hole changes its atom's valence moment from 0.6 to 0.0 μB. A real line then has satellites, and this is the energy of its best screened part.", "The remaining notes are on the crystal's structure and ground state.", "Another structure of this formula, one built by analogy with a form of IrSn₂, in space group Fm-3m, lies 55 meV per atom below the crystal."]}, "run_times": {"this_property": ["VASP, r²SCAN ground state with its core levels, 2 runs: 1.9 min (3 atoms, 3,600 k-points) and 6.6 min (12 atoms, 384 k-points, spin-polarised) on 16 vCPUs (AMD EPYC).", "VASP, r²SCAN ΔSCF core-level binding energy from a ground state and a core-hole run, 2 runs: 17 min (24 atoms, 75 k-points, spin-polarised) and 18 min (54 atoms, 25 k-points) on 16 vCPUs (AMD EPYC).", "Together these used 12 vCPU-hours.", "Its runs, timed or not, include those on its reference."]}}